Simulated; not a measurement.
{"formula": "Y2Ti2O7", "space_group": "Cmc2_1", "property": "orbital make-up of the electronic states", "method": {"name": "r²SCAN, with Löwdin's projections of the states", "program": "our DFT code", "known_error": "In our tests on 61 crystals, our DFT code and VASP agreed within 0.05 eV on a centre and 1 point on a share nine times in ten, but another choice of orbitals often changes a share by 10 to 60% of itself, and typically moves a centre by 0.1 eV, or by 0.3 for an early metal's d and 0.7 for a metal's p."}, "notes": ["Our DFT code projects the states on free atoms' orbitals, made orthogonal by Löwdin's method, and our own script averages over energy, so counts and shares are approximate.", "A shell's centre is the mean energy of the middle 80% of its filled states, over all its element's atoms, and its marks are the means around their 10% and 90% points. Its count includes its share of the bonds, so a formally empty shell has one too.", "What a shell has below the lowest energy that is counted, as in the 2s bands of N, O and F, is left out, so its count can be short.", "Energies are from the valence-band top, and states are counted down to −12 eV. A shell may have gaps between its marks, so its centre is a mean and needn't be a level. Weight in a distant band can pull a mark far out, and the centre too.", "The shares of the highest filled and the lowest empty state are means over any states that are degenerate with them. Those within 0.3 eV can differ, since a flatter band nearby can outweigh that state.", "The rest of the states lies in shells that aren't named, such as most elements' outer s, or in no orbital, as between the atoms. Most metals' empty p shells aren't projected on, so their neighbours' counts and shares take in part of that weight.", "The d shell of Y is wide enough to take in part of the neighbours' states, so its weight in the filled states can be too high.", "The remaining notes are on the crystal's structure and ground state.", "In a wide-gap oxide of Ti, V, Nb, Ta, Mo or W, the gap in r²SCAN is typically 0 to 15% below the measured edge of absorption, by our tests."], "caution": "The crystal's structure or ground state is in some doubt; see the notes after the results.", "structure": {"cell": {"a": 3.704, "b": 25.003, "c": 5.611}, "sites": [["Y", "4a", 0, 0.0472, 0], ["Y", "4a", 0, 0.206, 0.4433], ["Ti", "4a", 0, 0.3377, 0.5011], ["Ti", "4a", 0, 0.4338, 0.0271], ["O", "4a", 0, 0.046, 0.5845], ["O", "4a", 0, 0.1476, 0.0683], ["O", "4a", 0, 0.2771, 0.707], ["O", "4a", 0, 0.2982, 0.235], ["O", "4a", 0, 0.3711, 0.8945], ["O", "4a", 0, 0.4113, 0.3652], ["O", "4a", 0, 0.4789, 0.7551]], "relaxed_in": "r²SCAN", "starting_structure": "a guess, made by putting other elements into another crystal's structure, and relaxing or resizing it with learned potentials"}, "values": {"filled_shells": {"Y 4d": {"electrons_per_atom": 1.1, "centre_eV": -2.63, "lower_mark_eV": -4.0, "upper_mark_eV": -0.8}, "Ti 3d": {"electrons_per_atom": 2.0, "centre_eV": -2.84, "lower_mark_eV": -4.0, "upper_mark_eV": -1.0}, "O 2p": {"electrons_per_atom": 4.9, "centre_eV": -2.01, "lower_mark_eV": -3.8, "upper_mark_eV": -0.4}}, "shares_within_0.3_eV_of_the_valence_band_top_percent": {"O 2p": 93, "Ti 3d": 3, "Y 4d": 2, "the rest": 2}, "shares_within_0.3_eV_of_the_conduction_band_bottom_percent": {"Ti 3d": 86, "O 2p": 8, "Y 4d": 4, "the rest": 1}, "shares_of_the_highest_filled_state_percent": {"O 2p": 95, "Ti 3d": 2, "Y 4d": 2, "the rest": 2}, "shares_of_the_lowest_empty_state_percent": {"Ti 3d": 88, "O 2p": 7, "Y 4d": 4, "the rest": 1}}, "ground_state": {"method": "r²SCAN", "program": "our DFT code", "energy_above_hull_meV_per_atom": 61, "magnetic_order": "none"}, "notes_on_the_results": {"notes": ["The remaining notes are on the crystal's structure and ground state.", "The crystal lies 61 meV per atom above another structure of this formula, one built by analogy with a form of Nd₂Ti₂O₇, in space group P2_1.", "Another structure of this formula, a measured one (COD 4030878) in space group Fd-3m, lies 52 meV per atom below the crystal."]}, "run_times": {"this_property": ["Our DFT code, r²SCAN single point with density of states (22 atoms, 245 k-points, 2,250-point k-mesh for the density of states): 2.4 min on 16 vCPUs (AMD EPYC)."]}}